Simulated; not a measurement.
{"formula": "AgVOF4", "space_group": "P2_1/c", "property": "Seebeck coefficient against doping and temperature", "of": {"carriers": "electrons"}, "method": {"name": "Boltzmann equation at a constant relaxation time, on HSE06's bands with spin–orbit coupling, as our own script fitted them to its levels and r²SCAN's", "program": "The DFT code and BoltzTraP2 26.3.1", "known_error": "In our only tests with gaps over 1 eV in r²SCAN, on three oxides and TiCoSb, whose gaps reach 2.2 eV, it fell short of all 14 measured coefficients, typically by a third. Our checks add no k-points between the lines that a note describes, so a value can occasionally be off by several times what they show, above all where many bands cross near an edge, as in a supercell."}, "notes": ["Each mass is that of one parabolic band with as many electrons and the same conductivity or Seebeck coefficient.", "The values without an axis are for grains of all orientations side by side. In so low a symmetry the axes are the conductivity's principal ones, which are found anew at each doping and temperature.", "While one sign of carrier conducts, the coefficient depends on how the relaxation time changes with energy, and not on its length. The second set of values has scattering in proportion to the density of states, which in doped crystals missed measurements by more, nearly always falling short, and sometimes had the wrong sign.", "Doping only moves the Fermi level in the static crystal's bands, which is crude at 10²¹ per cm³. Phonon drag and polarons are left out, and whether the crystal can be so doped or so heated isn't calculated.", "The remaining notes are on the crystal's structure and ground state.", "r²SCAN puts Cu's and Ag's filled d levels too high, so such a compound's gap is typically 1 to 2 eV too narrow, and can close."], "caution": "Some of these results are doubtful; see the notes after them.", "values": {"net_doping_per_cm3": [1e+18, 1e+19, 1e+20, 1e+21], "seebeck_coefficient_microvolt_per_K": {"300 K": [-858, -660, -461, -260], "600 K": [-865, -666, -467, -266], "900 K": [-865, -667, -468, -266]}, "seebeck_coefficient_with_scattering_by_density_of_states_microvolt_per_K": {"300 K": [-866, -667, -469, -269], "600 K": [-871, -673, -474, -272], "900 K": [-874, -675, -477, -275]}, "seebeck_coefficient_by_axis_microvolt_per_K": {"best conducting": {"300 K": [-859, -661, -462, -261], "600 K": [-864, -666, -467, -266], "900 K": [-865, -666, -468, -266]}, "second": {"300 K": [-863, -665, -466, -266], "600 K": [-868, -670, -471, -269], "900 K": [-868, -670, -471, -269]}, "third": {"300 K": [null, null, null, null], "600 K": [null, null, null, null], "900 K": [null, null, null, null]}}, "conductivity_over_relaxation_time_1e18_per_ohm_m_s": {"300 K": [0.00045, 0.0045, 0.045, 0.43], "600 K": [0.00027, 0.0027, 0.027, 0.26], "900 K": [0.00019, 0.0019, 0.019, 0.18]}, "conductivity_over_relaxation_time_by_axis_1e18_per_ohm_m_s": {"best conducting": {"300 K": [0.00067, 0.0067, 0.067, 0.65], "600 K": [0.0004, 0.004, 0.04, 0.38], "900 K": [0.00028, 0.0028, 0.028, 0.27]}, "second": {"300 K": [0.00048, 0.0048, 0.047, 0.46], "600 K": [0.00029, 0.0029, 0.029, 0.28], "900 K": [0.00021, 0.0021, 0.021, 0.2]}, "third": {"300 K": [null, null, null, null], "600 K": [null, null, null, null], "900 K": [null, null, null, null]}}, "fermi_level_above_the_conduction_band_bottom_eV": {"300 K": [-0.22, -0.16, -0.1, -0.04], "600 K": [-0.48, -0.36, -0.24, -0.12], "900 K": [-0.73, -0.55, -0.38, -0.19]}, "conductivity_mass_in_electron_masses": {"300 K": [62, 62, 63, 65], "600 K": [100, 100, 110, 110], "900 K": [150, 150, 150, 160]}, "seebeck_mass_in_electron_masses": {"300 K": [17, 17, 17, 16], "600 K": [8.9, 8.8, 8.8, 8.3], "900 K": [5.9, 5.9, 5.9, 5.6]}, "highest_power_factor_over_relaxation_time_1e10_W_per_m_K2_s": {"300 K": 2.9, "600 K": 1.8, "900 K": 1.3}, "doping_at_that_power_factor_per_cm3": {"300 K": 1e+21, "600 K": 1e+21, "900 K": 1e+21}, "seebeck_coefficient_at_that_power_factor_microvolt_per_K": {"300 K": -260, "600 K": -266, "900 K": -266}, "gap_of_these_bands_eV": 3.22}, "structure": {"cell": {"a": 5.439, "b": 4.912, "c": 13.811, "beta": 98.48}, "sites": [["Ag", "4e", 0.1739, -0.0317, 0.4159], ["V", "4e", 0.3412, -0.0018, 0.1419], ["O", "4e", 0.1693, 0.7036, 0.5712], ["F", "4e", 0.1163, 0.2126, 0.1878], ["F", "4e", 0.3894, 0.2217, 0.5599], ["F", "4e", 0.3507, 0.1094, 0.8717], ["F", "4e", 0.3809, 0.6748, 0.7592]], "relaxed_in": "r²SCAN", "starting_structure": "a calculated one from the Materials Project"}, "ground_state": {"method": "r²SCAN", "program": "dft", "energy_above_hull_meV_per_atom": 0, "magnetic_order": "none"}, "notes_on_the_results": {"notes": ["The electrons are so heavy that they may hop rather than move in bands, which the calculation assumes.", "The bands are r²SCAN's, corrected by a fit to HSE06's own levels at 36 k-points. Near the edges the fit misses a point that is left out of it by about 1 meV, on average.", "The bands have a gap of 3.22 eV, against a gap of 1.75 eV in r²SCAN with spin–orbit coupling.", "The sums count the calculated bands' states within 1.2 eV of the band edges, with BoltzTraP2's limit on the Fermi function's argument (fd._FD_XMAX) set to 60. For the second set, our script finds the mean squared velocity at each energy in bins of 0.005 meV, on up to eight randomly shifted k-meshes.", "BoltzTraP2 interpolated the bands from 285 k-points that symmetry leaves distinct, and misses further points near the edges by about 2 meV. The crystal's lattice planes lie up to 13.7 Å apart, so each k-point near a band edge was put on a line of 16 across the zone, at right angles to those planes. As a check, the sums were repeated with lines of half as many, and with a Fourier series that is smoother from one line to the next, each time with other random shifts. That changes the given tables of Seebeck coefficients and conductivities by 4% or less, with a coefficient's size taken as at least 86 μV/K and at most 500. Any that it changes by over 5%, or doesn't give, is null, as is an axis's coefficient wherever its conductivity is. So is any mass or power factor that rests on one, or itself changes by over 10%, or whose best doping isn't settled.", "The highest power factor is sought among the dopings of 10¹⁷ to 10²¹ per cm³ that give the coefficient the carriers' own sign, and leave the Fermi level within 0.5 eV of the gap. At 300, 600 and 900 K it is still rising at one of those limits.", "The remaining notes are on the crystal's structure and ground state.", "The crystal's relaxation moved far from the starting structure."]}, "run_times": {"this_property": ["r²SCAN+SOC single point with band energies, 3 runs (28 atoms, 32 k-points): from 20 s (bands at 6 k-points) to 57 s (bands at 40 k-points) on 16 vCPUs (AMD EPYC), summing to 2.0 min.", "Gaussian-process model of a hybrid's correction to the bands, 3 runs: 1 to 2 s each on 4 vCPUs (Intel Xeon), summing to 4 s.", "HSE06+SOC single point with band energies, 5 runs (28 atoms, 12 k-points, bands at 6 k-points, light settings): 72 s to 1.7 min each on 32 vCPUs (AMD EPYC), summing to 7.1 min.", "r²SCAN+SOC single point with band energies, 5 runs (28 atoms, 32 k-points): from 44 s to 1.9 min (both of those: bands at 50 k-points) on 16 vCPUs (Intel Xeon), summing to 7.4 min.", "BoltzTraP2, band interpolation and Boltzmann transport, 3 runs (28 atoms, 30 bands): from 32 s (145 irreducible k-points) to 60 s (285 irreducible k-points) on 4 vCPUs (AMD EPYC), summing to 2.5 min.", "Together these used 6.5 vCPU-hours."]}}